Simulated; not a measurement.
{"formula": "Mg14MnBi", "space_group": "Amm2", "property": "magnetic ground state among collinear orders", "method": {"name": "r²SCAN", "program": "dft", "known_error": "On metals of V to Ni other than oxides and halides in our tests, it told rightly whether a magnet has a net moment or is an antiferromagnet in 82 of 96, made strong magnets' net moments 14% too large on average, and gave moments to 13 of 22 that have no magnetic order. Its competing phases and elements may have used any of our builds. Put on one zero, their energies agreed within 0.13 meV per atom in nine of ten, but about one magnetic run in fifty ended in another state."}, "notes": ["The moments are spins alone, and a site's is that within a sphere whose radius is about 0.4 of its atom's shortest bond.", "A label such as Mg6 counts that element's sites, in the structure's order.", "The values with spin–orbit coupling rest on a further run, with no atom moved and the spins started along c. All the others leave it out.", "Plain r²SCAN's moments in the antiferromagnetic metals that we tested were about right where the measured ones are large, but 1 to 2 μB too high where those are about 2 μB or less. Plain r²SCAN also gives moments, small or large, to many metals that have no magnetic order."], "caution": "Some of these results are doubtful; see the notes after them.", "values": {"magnetic_order": "antiferromagnetic", "kind_of_order_is_decided_in_this_method": true, "net_moment_μB_per_formula_unit": 0.0, "site_moments_μB": {"Mg6": [0.04, -0.04], "Mn": [4.34, -4.34]}, "with_spin_orbit": {"sizes_of_spin_moments_μB": {"Mn": 4.34}}, "without_it_on_the_same_k_points": {"sizes_of_spin_moments_μB": {"Mn": 4.34}}, "list_of_orders": [{"order": "the ground state's order (spins opposed in none of the Mn–Mn pairs at 6.31 Å, none at 6.35 Å and all at 10.33 Å)", "energy_meV_per_magnetic_atom": -8.0}, {"order": "spins opposed in none of the Mn–Mn pairs at 6.31 Å, half at 6.35 Å and all at 10.33 Å", "energy_meV_per_magnetic_atom": -0.1}, {"order": "parallel spins", "energy_meV_per_magnetic_atom": 0}, {"order": "spins opposed in none of the Mn–Mn pairs at 6.31 Å, all at 6.35 Å and all at 10.33 Å", "energy_meV_per_magnetic_atom": 13.5}, {"order": "spins opposed in all of the Mn–Mn pairs at 6.31 Å, half at 6.35 Å and none at 10.33 Å", "energy_meV_per_magnetic_atom": 60}]}, "structure": {"cell": {"a": 10.335, "b": 6.312, "c": 11.014}, "sites": [["Mg", "2a", 0, 0, 0], ["Mg", "2a", 0, 0, 0.4995], ["Mg", "4c", 0.2447, 0, 0.6679], ["Mg", "4c", 0.2537, 0, 0.1635], ["Mg", "4d", 0, 0.2488, 0.2503], ["Mg", "4e", 0.5, 0.2503, 0.7493], ["Mg", "8f", 0.2506, 0.2445, 0.9155], ["Mn", "2b", 0.5, 0, 0.0008], ["Bi", "2b", 0.5, 0, 0.5012]], "relaxed_in": "r²SCAN", "starting_structure": "a calculated one from the Alexandria database"}, "ground_state": {"method": "r²SCAN", "program": "dft", "energy_above_hull_meV_per_atom": 62}, "notes_on_the_results": {"notes": ["By their coarse meshes of k-points, the list's energies can be several meV off.", "Spins are parallel out to 6.35 Å, and opposed in all of the Mn–Mn pairs at 10.33 Å and in none at 10.95 Å. The spins form alternating (100) layers, 10.3 Å apart. With its spins parallel, the net moment is 4.21 μB per formula unit, which counts the spin outside the spheres too.", "This is the lowest state found from seven collinear starts. The list's distances and energies, per Mn, are from rougher runs with fewer k-points, on the structure relaxed from parallel spins. With the full k-points, and relaxed only where that promised a gain, this state lies 5.3 meV per Mn below parallel spins. Relaxing this order promised next to no gain, so its structure is the one to which the parallel start relaxed. The list leaves out further states, from +23 up."]}}